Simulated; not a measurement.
{"material": "Co(0001) on W₂C(111) (ζ-Fe₂N structure)", "family": "metal films on ceramics with which they would react", "design": {"metal": "Co(0001)", "substrate": "W2C(111)"}, "interface": "Co(0001) on W₂C(111) (ζ-Fe₂N structure)", "metal_structure": "hcp", "model": "A clean film on a clean face, at 0 K. It is strained to a common cell with at least six of its atoms to a layer, and never to a smaller one or a multiple of that, even where the two lattices match, so it usually meets the face at many different sites. The work of adhesion is the work to part them, or twice the metal's surface energy if that is less. The contact angle follows from it by the Young–Dupré equation.", "method": "r²SCAN+rVV10 with PAW at 450 eV, in the DFT code. The learned potential PET-MAD searched for the face's reconstruction and the film's placing, and DFT relaxed the lowest that it found, with the ceramic's lower half held and the film's outer layers rigid. There is no dipole correction. Each material's crystal and surface energy, and an insulator's band edges, were calculated once beforehand, and aren't among this design's timed runs.", "check_against_measurements": {"summary": "This method failed its check. On 45 pairs that would react, changes in the work of adhesion were 1.3 J/m² from those of liquid drops, mostly read at second hand, where 0.45 was allowed and predicting none gives 0.94. Under half of the large changes had the right sign. The drops' works were divided by 0.78, for temperature. A real drop lies on the products of its reaction, while this film lies on the unreacted crystal. The angle was not scored, and the height and any barrier are unchecked.", "properties": {}}, "warnings": ["The pair was screened for reactions by a potential with no spin, which can miss this metal's."], "caution": "Some of these results are doubtful; see the notes after them.", "work_of_adhesion_J_per_m2": 3.99, "work_to_part_J_per_m2": 3.99, "work_to_part_before_sides_relax_J_per_m2": 5.4, "work_to_part_by_PET_MAD_J_per_m2": 4.47, "given_back_as_sides_relax_J_per_m2": {"film": 1.02, "ceramic": 0.39}, "contact_angle_degrees": 56, "metal_surface_energy_J_per_m2": 2.55, "ceramic_surface_energy_mean_of_both_faces_J_per_m2": 3.06, "first_layer_above_highest_ceramic_atom_angstrom": 1.15, "first_layer_to_nearest_ceramic_atom": {"Co–W": {"least_angstrom": 2.32, "mean_angstrom": 2.59, "film_atoms": 18, "film_atoms_near_the_least": 12, "near_means_within_angstrom": 0.35}, "Co–C": {"least_angstrom": 1.89, "mean_angstrom": 2.74, "film_atoms": 18, "film_atoms_near_the_least": 7, "near_means_within_angstrom": 0.35}}, "in_the_top_angstrom_of_a_cell_of_the_bare_face": "3 W and 3 C", "area_angstrom2": 98.1, "film_principal_strains": [0.0514, -0.0142], "angle_as_laid_between_film_shortest_in_plane_bond_and_face_shortest_repeat_degrees": 8.8, "k_mesh": [4, 2, 1], "crystals": ["W₂C is indexed in Pbcn, with a = 4.710 Å, b = 6.064 Å, c = 5.195 Å, as DFT relaxed it. It started from the Materials Project's entry mp-2034, which PET-MAD relaxed first."], "structure_relaxed_by_PET_MAD": {"cell_angstrom": [[-3.164, 6.997, 0.0], [-10.861, -6.997, 0.0], [0.0, 0.0, 26.408]], "elements": ["W", "W", "W", "W", "C", "C", "C", "C", "W", "W", "W", "W", "C", "C", "C", "C", "W", "W", "W", "W", "W", "W", "W", "W", "W", "W", "W", "W", "C", "C", "C", "C", "W", "W", "W", "W", "C", "C", "C", "C", "W", "W", "W", "W", "W", "W", "W", "W", "W", "W", "W", "W", "C", "C", "C", "C", "W", "W", "W", "W", "C", "C", "C", "C", "W", "W", "W", "W", "W", "W", "W", "W", "Co", "Co", "Co", "Co", "Co", "Co", "Co", "Co", "Co", "Co", "Co", "Co", "Co", "Co", "Co", "Co", "Co", "Co", "Co", "Co", "Co", "Co", "Co", "Co", "Co", "Co", "Co", "Co", "Co", "Co", "Co", "Co", "Co", "Co", "Co", "Co", "Co", "Co", "Co", "Co", "Co", "Co", "Co", "Co", "Co", "Co", "Co", "Co", "Co", "Co", "Co", "Co", "Co", "Co", "Co", "Co", "Co", "Co", "Co", "Co", "Co", "Co", "Co", "Co", "Co", "Co", "Co", "Co", "Co", "Co", "Co", "Co"], "positions_angstrom": [[-3.513, -0.291, 5.623], [-10.526, -0.291, 5.623], [-4.371, 4.711, 5.773], [-8.219, -2.286, 5.773], [-4.809, 1.266, 5.622], [-11.822, 1.266, 5.622], [-6.449, 4.571, 5.5], [-10.298, -2.426, 5.5], [-5.278, -2.539, 6.158], [-12.291, -2.539, 6.158], [-6.193, 2.601, 6.373], [-10.042, -4.396, 6.373], [-2.898, 6.001, 6.308], [-6.747, -0.995, 6.308], [-1.279, 2.38, 6.342], [-8.292, 2.38, 6.342], [-3.351, 2.369, 6.717], [-7.2, -4.628, 6.717], [-1.218, 0.372, 6.924], [-8.231, 0.372, 6.924], [-5.336, 0.063, 7.44], [-12.348, 0.063, 7.44], [-3.042, -1.857, 7.73], [-10.055, -1.857, 7.73], [-3.382, 4.931, 8.267], [-7.23, -2.066, 8.267], [-8.165, 3.022, 8.517], [-12.014, -3.974, 8.517], [-3.234, 2.855, 8.732], [-7.082, -4.141, 8.732], [-1.654, -0.592, 8.719], [-8.666, -0.592, 8.719], [-5.315, 2.727, 8.983], [-9.164, -4.27, 8.983], [-3.067, 0.824, 9.302], [-10.08, 0.824, 9.302], [-6.735, 4.201, 9.532], [-10.584, -2.795, 9.532], [-5.153, 0.703, 9.532], [-12.166, 0.703, 9.532], [-7.25, 0.558, 9.752], [-11.093, -6.407, 9.782], [-5.066, -1.378, 10.04], [-12.048, -1.374, 10.06], [-5.28, 5.378, 10.539], [-9.109, -1.661, 10.577], [-3.043, 3.644, 10.65], [-6.937, -3.492, 10.721], [-7.179, 3.179, 11.265], [-10.986, -3.812, 11.355], [-5.01, 1.263, 11.489], [-12.005, 1.206, 11.567], [-7.092, 1.066, 11.746], [-10.894, -5.847, 11.925], [-6.97, 3.9, 13.531], [-10.83, -3.233, 13.531], [-2.123, 1.016, 11.927], [-9.168, 0.888, 12.037], [-3.075, 6.124, 12.471], [-6.867, -0.985, 12.362], [-3.56, 2.511, 12.295], [-7.436, -4.703, 12.606], [-1.986, -0.952, 12.675], [-8.946, -1.036, 12.811], [-4.072, -1.093, 12.848], [-11.08, -1.175, 12.895], [-4.946, 3.933, 12.929], [-8.764, -3.135, 12.946], [-2.106, 3.646, 13.235], [-5.869, -3.473, 13.222], [-6.688, 1.759, 13.663], [-10.92, -5.321, 14.136], [-5.027, 2.728, 15.278], [-6.103, 4.893, 15.074], [-7.741, 3.235, 15.282], [-8.962, 1.217, 14.92], [-10.494, -0.661, 15.208], [-7.337, 6.948, 15.296], [-8.861, 5.287, 14.914], [-10.32, 3.391, 15.216], [-11.395, 1.383, 14.197], [-12.886, -0.489, 14.77], [-14.466, -2.32, 14.987], [-9.828, 7.248, 15.272], [-11.434, 5.634, 14.757], [-12.68, 3.455, 15.218], [-16.451, 2.294, 15.238], [-15.819, -0.066, 14.451], [-14.945, 4.314, 15.188], [-18.006, 1.392, 13.727], [-4.971, 4.181, 17.04], [-5.903, 6.423, 16.96], [-7.562, 4.671, 17.027], [-9.007, 2.587, 17.051], [-10.491, 0.793, 16.957], [-7.061, 8.72, 17.022], [-8.614, 6.844, 17.133], [-10.122, 4.975, 16.958], [-11.542, 2.966, 17.119], [-12.935, 1.149, 16.52], [-14.342, -0.845, 16.888], [-6.479, 2.114, 16.992], [-11.272, 7.237, 17.008], [-12.563, 5.231, 16.955], [-14.078, 3.32, 17.081], [-15.309, 1.292, 16.9], [-11.919, -1.183, 16.985], [-16.53, 3.798, 17.011], [-5.134, 2.714, 18.904], [-6.188, 5.046, 18.904], [-7.647, 3.103, 18.904], [-9.106, 1.159, 18.904], [-10.564, -0.784, 18.904], [-7.243, 7.378, 18.904], [-8.701, 5.435, 18.904], [-10.16, 3.491, 18.904], [-11.619, 1.548, 18.904], [-13.078, -0.396, 18.904], [-14.536, -2.339, 18.904], [-9.756, 7.767, 18.904], [-11.215, 5.824, 18.904], [-12.673, 3.88, 18.904], [-14.132, 1.936, 18.904], [-15.591, -0.007, 18.904], [-15.187, 4.269, 18.904], [-16.645, 2.325, 18.904], [-4.999, 4.139, 20.908], [-6.053, 6.471, 20.908], [-7.512, 4.528, 20.908], [-8.971, 2.584, 20.908], [-10.429, 0.641, 20.908], [-7.108, 8.804, 20.908], [-8.567, 6.86, 20.908], [-10.025, 4.917, 20.908], [-11.484, 2.973, 20.908], [-12.943, 1.03, 20.908], [-14.401, -0.914, 20.908], [-6.457, 2.196, 20.908], [-11.08, 7.249, 20.908], [-12.539, 5.305, 20.908], [-13.997, 3.362, 20.908], [-15.456, 1.418, 20.908], [-11.888, -1.303, 20.908], [-16.511, 3.75, 20.908]]}, "structure_relaxed_by_DFT": {"cell_angstrom": [[-3.164, 6.997, 0.0], [-10.861, -6.997, 0.0], [0.0, 0.0, 26.408]], "elements": ["W", "W", "W", "W", "C", "C", "C", "C", "W", "W", "W", "W", "C", "C", "C", "C", "W", "W", "W", "W", "W", "W", "W", "W", "W", "W", "W", "W", "C", "C", "C", "C", "W", "W", "W", "W", "C", "C", "C", "C", "W", "W", "W", "W", "W", "W", "W", "W", "W", "W", "W", "W", "C", "C", "C", "C", "W", "W", "W", "W", "C", "C", "C", "C", "W", "W", "W", "W", "W", "W", "W", "W", "Co", "Co", "Co", "Co", "Co", "Co", "Co", "Co", "Co", "Co", "Co", "Co", "Co", "Co", "Co", "Co", "Co", "Co", "Co", "Co", "Co", "Co", "Co", "Co", "Co", "Co", "Co", "Co", "Co", "Co", "Co", "Co", "Co", "Co", "Co", "Co", "Co", "Co", "Co", "Co", "Co", "Co", "Co", "Co", "Co", "Co", "Co", "Co", "Co", "Co", "Co", "Co", "Co", "Co", "Co", "Co", "Co", "Co", "Co", "Co", "Co", "Co", "Co", "Co", "Co", "Co", "Co", "Co", "Co", "Co", "Co", "Co"], "positions_angstrom": [[-3.513, -0.291, 5.623], [-10.526, -0.291, 5.623], [-4.371, 4.711, 5.773], [-8.219, -2.286, 5.773], [-4.809, 1.266, 5.622], [-11.822, 1.266, 5.622], [-6.449, 4.571, 5.5], [-10.298, -2.426, 5.5], [-5.278, -2.539, 6.158], [-12.291, -2.539, 6.158], [-6.193, 2.601, 6.373], [-10.042, -4.396, 6.373], [-2.898, 6.001, 6.308], [-6.747, -0.995, 6.308], [-1.279, 2.38, 6.342], [-8.292, 2.38, 6.342], [-3.351, 2.369, 6.717], [-7.2, -4.628, 6.717], [-1.218, 0.372, 6.924], [-8.231, 0.372, 6.924], [-5.336, 0.063, 7.44], [-12.348, 0.063, 7.44], [-3.042, -1.857, 7.73], [-10.055, -1.857, 7.73], [-3.382, 4.931, 8.267], [-7.23, -2.066, 8.267], [-8.165, 3.022, 8.517], [-12.014, -3.974, 8.517], [-3.234, 2.855, 8.732], [-7.082, -4.141, 8.732], [-1.654, -0.592, 8.719], [-8.666, -0.592, 8.719], [-5.315, 2.727, 8.983], [-9.164, -4.27, 8.983], [-3.067, 0.824, 9.302], [-10.08, 0.824, 9.302], [-6.735, 4.201, 9.532], [-10.584, -2.795, 9.532], [-5.153, 0.703, 9.532], [-12.166, 0.703, 9.532], [-7.247, 0.576, 9.714], [-11.088, -6.411, 9.768], [-5.039, -1.364, 10.076], [-12.029, -1.362, 10.095], [-5.272, 5.36, 10.522], [-9.091, -1.675, 10.532], [-3.053, 3.608, 10.68], [-6.903, -3.451, 10.712], [-7.217, 3.211, 11.262], [-11.035, -3.807, 11.328], [-5.021, 1.294, 11.48], [-12.024, 1.249, 11.568], [-7.114, 1.072, 11.678], [-10.931, -5.855, 11.844], [-7.018, 3.893, 13.582], [-10.856, -3.195, 13.564], [-2.169, 1.012, 11.955], [-9.2, 0.924, 12.027], [-3.095, 6.082, 12.321], [-6.888, -0.982, 12.287], [-3.576, 2.516, 12.396], [-7.431, -4.613, 12.535], [-1.998, -0.959, 12.623], [-8.976, -1.04, 12.688], [-4.078, -1.141, 12.786], [-11.103, -1.207, 12.743], [-5.008, 3.94, 12.947], [-8.828, -3.118, 12.937], [-2.127, 3.7, 13.271], [-5.934, -3.407, 13.292], [-6.818, 1.794, 13.558], [-10.806, -5.284, 13.902], [-5.082, 2.636, 15.414], [-6.15, 4.88, 15.22], [-7.689, 3.166, 15.443], [-8.946, 1.197, 15.056], [-10.363, -0.687, 15.232], [-7.168, 7.006, 15.473], [-8.786, 5.363, 15.089], [-10.303, 3.35, 15.405], [-11.286, 1.375, 14.183], [-12.916, -0.573, 14.732], [-14.438, -2.448, 15.158], [-9.66, 7.445, 15.42], [-11.202, 5.634, 14.798], [-12.7, 3.473, 15.294], [-16.417, 2.072, 15.26], [-15.599, -0.228, 14.59], [-14.924, 4.314, 15.325], [-18.139, 1.343, 13.784], [-4.932, 4.159, 17.219], [-5.814, 6.459, 17.175], [-7.488, 4.642, 17.231], [-8.994, 2.608, 17.248], [-10.537, 0.803, 17.02], [-7.014, 8.778, 17.208], [-8.527, 6.875, 17.323], [-10.072, 4.994, 17.146], [-11.544, 2.993, 17.311], [-12.885, 1.172, 16.443], [-14.258, -0.863, 16.965], [-6.478, 2.174, 17.254], [-11.236, 7.235, 17.11], [-12.59, 5.269, 17.115], [-14.047, 3.306, 17.258], [-15.235, 1.336, 17.073], [-11.912, -1.181, 17.13], [-16.475, 3.738, 17.139], [-5.044, 2.695, 19.178], [-6.098, 5.027, 19.178], [-7.557, 3.084, 19.178], [-9.016, 1.14, 19.178], [-10.474, -0.804, 19.178], [-7.153, 7.359, 19.178], [-8.612, 5.416, 19.178], [-10.07, 3.472, 19.178], [-11.529, 1.529, 19.178], [-12.988, -0.415, 19.178], [-14.446, -2.358, 19.178], [-9.666, 7.748, 19.178], [-11.125, 5.804, 19.178], [-12.584, 3.861, 19.178], [-14.042, 1.918, 19.178], [-15.501, -0.026, 19.178], [-15.097, 4.25, 19.178], [-16.556, 2.306, 19.178], [-4.909, 4.12, 21.181], [-5.964, 6.452, 21.181], [-7.422, 4.509, 21.181], [-8.881, 2.565, 21.181], [-10.34, 0.622, 21.181], [-7.018, 8.785, 21.181], [-8.477, 6.841, 21.181], [-9.936, 4.898, 21.181], [-11.394, 2.954, 21.181], [-12.853, 1.01, 21.181], [-14.312, -0.933, 21.181], [-6.368, 2.177, 21.181], [-10.99, 7.23, 21.181], [-12.449, 5.286, 21.181], [-13.908, 3.343, 21.181], [-15.366, 1.399, 21.181], [-11.798, -1.322, 21.181], [-16.421, 3.732, 21.181]]}, "notes_on_the_results": {"warnings": ["The first layer's atoms have moved sideways against one another by 0.7 Å in rms, so that layer has turned or rearranged under the rest of the film, and the results are for that structure. In PET-MAD this placing takes 4.47 J/m² to part, against a median of 4.26 for all 16.", "The first layer has been pulled out of shape. For 1 of its 18 Co, the nearest atom of the film's other layers is 3.46 Å away, against 2.46 Å as it was laid. Parting the film just behind that layer wasn't calculated.", "The ceramic's top, from which the height is taken, is at its highest W, and 0.35 Å above the bare face's. Of the atoms in its outer 1 Å, 3 of 8 W have risen by 0.19 to 0.35 Å and 2 of 6 C have sunk by 0.16 to 0.29 Å. The rest have kept their heights within 0.1 Å.", "Relaxed from where they part, the two sides would give 4.35 J/m². The work to part is less, since a side lies lower when it's relaxed as it was first made.", "By PET-MAD's energies of known phases, these two would react, by 0.20 eV an atom. This is their contact before any new phase has grown."]}, "run_times": ["search of a film's placings with PET-MAD (144 atoms): 228 s on 16 vCPUs (AMD EPYC).", "r²SCAN+rVV10 relaxation of a slab (144 atoms): 2,027 s on 60 vCPUs (Intel Xeon).", "r²SCAN+rVV10 relaxation of a slab, 4 runs (72 atoms): 76 to 4,178 s each on 16 vCPUs (AMD EPYC, Intel Xeon)."]}